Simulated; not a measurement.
{"series": "Capture at the (-1/-2) level of v_Ga in wurtzite GaN, alone and with a neighbouring defect", "what_changes": "the neighbour", "about": "These values are gathered from the members' own records, and the series may have further members that aren't given here. A pair of members is compared in the methods that have both. The methods disagree on it if two put it in opposite orders, each by more than any stated margin, and it's otherwise too close to tell if one is within that margin. Signs are counted likewise. A percentage is null where the mean size is within the margin. Agreement between methods doesn't show that they're right.", "quantities": [{"quantity": "the level above the valence band, in eV", "methods_and_checks": ["DFT, in supercells of 120 to 224 sites, with the screened hybrid HSE06, r²SCAN with 1/ε∞ of exact exchange (DD-r²SCAN), the middle-range hybrid HISS and plain r²SCAN. Each has its own band edges and its own curves, along the line between the two charges' minima. A small v is a vacancy. HSE06's levels passed their lab check, missing 55 measured ones, mostly in Si, Ge and GaN, by 0.13 eV on average (10% of the gap), while HISS's and r²SCAN's failed it. HSE06's differences within a host missed by 0.14 eV, nearly their own mean size, its only three in oxides were about 0.4 eV too shallow, and no gate oxide or silicon nitride was checked."], "members": [{"member": "v_Ga", "note": "Its own record has further notes.", "DD-r²SCAN": 2.12, "HISS": 2.26, "r²SCAN": 1.36}, {"member": "v_Ga–v_N", "note": "Its own record has further notes.", "DD-r²SCAN": 2.11, "HISS": 2.26, "r²SCAN": 1.34}, {"member": "v_Ga–H_i", "DD-r²SCAN": 2.03, "HISS": 2.18}, {"member": "Be_Ga–v_Ga", "note": "Its own record has further notes.", "DD-r²SCAN": 2.03, "HISS": 2.19}, {"member": "B_Ga–v_Ga", "DD-r²SCAN": 2.14, "HISS": 2.28, "r²SCAN": 1.36}, {"member": "O_N–v_Ga", "DD-r²SCAN": 2.13, "HISS": 2.28, "r²SCAN": 1.36}, {"member": "v_Ga–F_i", "note": "Its own record has further notes.", "DD-r²SCAN": 2.27, "HISS": 2.41, "r²SCAN": 1.5}, {"member": "Mg_Ga–v_Ga", "note": "Its own record has further notes.", "DD-r²SCAN": 1.96, "HISS": 2.1}, {"member": "Al_Ga–v_Ga", "note": "Its own record has further notes.", "DD-r²SCAN": 2.09, "HISS": 2.23, "r²SCAN": 1.34}, {"member": "Si_Ga–v_Ga", "DD-r²SCAN": 2.17, "HISS": 2.31}, {"member": "P_N–v_Ga", "note": "Its own record has further notes. The search for starts, in HSE06 or r²SCAN, met a state well under its own lowest P_N–v_Ga(-1), at this charge or another, in which the host had rearranged further or another defect had formed. That state wasn't taken as a start.", "DD-r²SCAN": 2.43, "HISS": 2.58, "r²SCAN": 1.77}, {"member": "S_N–v_Ga", "DD-r²SCAN": 2.19, "HISS": 2.34}, {"member": "Sc_Ga–v_Ga", "note": "Its own record has further notes.", "DD-r²SCAN": 2.1, "HISS": 2.25, "r²SCAN": 1.32}, {"member": "Mn_Ga–v_Ga", "note": "Its own record has further notes.", "DD-r²SCAN": 2.12, "HISS": 2.26, "r²SCAN": 1.56}, {"member": "Fe_Ga–v_Ga", "note": "Its own record has further notes.", "DD-r²SCAN": 2.07, "HISS": 2.18, "r²SCAN": 1.53}, {"member": "Zn_Ga–v_Ga", "note": "Its own record has further notes.", "DD-r²SCAN": 1.95, "HISS": 2.1, "r²SCAN": 1.23}, {"member": "Ge_Ga–v_Ga", "DD-r²SCAN": 2.18, "HISS": 2.31}, {"member": "As_N–v_Ga", "note": "Its own record has further notes. The search for starts, in HSE06 or r²SCAN, met a state well under its own lowest As_N–v_Ga(-1), at this charge or another, in which the host had rearranged further or another defect had formed. That state wasn't taken as a start.", "DD-r²SCAN": 2.55, "r²SCAN": 1.98}, {"member": "Cd_Ga–v_Ga", "note": "Its own record has further notes.", "DD-r²SCAN": 2.0, "HISS": 2.15, "r²SCAN": 1.25}, {"member": "In_Ga–v_Ga", "note": "Its own record has further notes.", "DD-r²SCAN": 2.16, "HISS": 2.3}, {"member": "Sn_Ga–v_Ga", "note": "Its own record has further notes.", "DD-r²SCAN": 2.21, "HISS": 2.36, "r²SCAN": 1.43}]}, {"quantity": "the mean of the two charges' relaxation energies, in eV", "methods_and_checks": ["DFT, in supercells of 120 to 224 sites, with the screened hybrid HSE06, r²SCAN with 1/ε∞ of exact exchange (DD-r²SCAN), the middle-range hybrid HISS and plain r²SCAN. Each has its own band edges and its own curves, along the line between the two charges' minima. A small v is a vacancy. These missed their lab check: 20 in HSE06, mostly in GaN, were too large by 0.17 eV on average (53% of their mean), as an offset and not a factor, though changes within a host were good to 28%."], "members": [{"member": "v_Ga", "note": "Its own record has further notes.", "DD-r²SCAN": 0.61, "HISS": 0.71}, {"member": "v_Ga–v_N", "note": "Its own record has further notes."}, {"member": "v_Ga–H_i", "DD-r²SCAN": 0.65, "HISS": 0.73}, {"member": "Be_Ga–v_Ga", "note": "Its own record has further notes.", "DD-r²SCAN": 0.57, "HISS": 0.71}, {"member": "B_Ga–v_Ga"}, {"member": "O_N–v_Ga", "DD-r²SCAN": 0.65, "HISS": 0.73}, {"member": "v_Ga–F_i", "note": "Its own record has further notes.", "HISS": 0.75}, {"member": "Mg_Ga–v_Ga", "note": "Its own record has further notes."}, {"member": "Al_Ga–v_Ga", "note": "Its own record has further notes.", "DD-r²SCAN": 0.61, "HISS": 0.71}, {"member": "Si_Ga–v_Ga", "DD-r²SCAN": 0.65, "HISS": 0.73, "r²SCAN": 0.43}, {"member": "P_N–v_Ga", "note": "Its own record has further notes.", "DD-r²SCAN": 1.02, "r²SCAN": 0.76}, {"member": "S_N–v_Ga", "r²SCAN": 0.44}, {"member": "Sc_Ga–v_Ga", "note": "Its own record has further notes.", "DD-r²SCAN": 0.63, "r²SCAN": 0.39}, {"member": "Mn_Ga–v_Ga", "note": "Its own record has further notes.", "DD-r²SCAN": 0.63}, {"member": "Fe_Ga–v_Ga", "note": "Its own record has further notes. In HSE06, DD-r²SCAN, HISS and r²SCAN Fe_Ga–v_Ga(-2) changes its electronic state on the way to the conduction band, probably as its remaining hole hops to the carrier's atom.", "DD-r²SCAN": 0.49, "HISS": 0.57}, {"member": "Zn_Ga–v_Ga", "note": "Its own record has further notes.", "DD-r²SCAN": 0.57}, {"member": "Ge_Ga–v_Ga", "DD-r²SCAN": 0.65, "HISS": 0.73, "r²SCAN": 0.43}, {"member": "As_N–v_Ga", "note": "Its own record has further notes.", "DD-r²SCAN": 0.6}, {"member": "Cd_Ga–v_Ga", "note": "Its own record has further notes.", "DD-r²SCAN": 0.59, "HISS": 0.71}, {"member": "In_Ga–v_Ga", "note": "Its own record has further notes.", "DD-r²SCAN": 0.61, "HISS": 0.71}, {"member": "Sn_Ga–v_Ga", "note": "Its own record has further notes.", "DD-r²SCAN": 0.65}]}, {"quantity": "the classical barrier to capturing an electron, in eV, where the level is in the gap and the curves give one under 2.5", "methods_and_checks": ["DFT, in supercells of 120 to 224 sites, with the screened hybrid HSE06, r²SCAN with 1/ε∞ of exact exchange (DD-r²SCAN), the middle-range hybrid HISS and plain r²SCAN. Each has its own band edges and its own curves, along the line between the two charges' minima. A small v is a vacancy. These missed their lab check: half of 16 in HSE06 were 0.12 to 2.3 eV where the measured activation energy is under 0.09, so a high one doesn't show that the real capture is slow."], "members": [{"member": "v_Ga", "note": "Its own record has further notes. HSE06's is 0.3 to 0.5, by where the extension begins. DD-r²SCAN's and HISS's rest on an extended curve. In HSE06 the range of the electron's barrier includes an extension from a point at which two orbitals seem to mix, which tends to be too high. In r²SCAN the carrier moves to other atoms on the way to the conduction band, and the curves follow it."}, {"member": "v_Ga–v_N", "note": "Its own record has further notes."}, {"member": "v_Ga–H_i"}, {"member": "Be_Ga–v_Ga", "note": "Its own record has further notes. HSE06's is not found, as the level stops moving. DD-r²SCAN's, HISS's and r²SCAN's rest on an extended curve. In HSE06 the carrier moves to other atoms on the way to the conduction band, and the curves follow it."}, {"member": "B_Ga–v_Ga", "note": "HSE06's, DD-r²SCAN's and HISS's rest on an extended curve. In r²SCAN the carrier moves to other atoms on the way to the conduction band, and the curves follow it."}, {"member": "O_N–v_Ga"}, {"member": "v_Ga–F_i", "note": "Its own record has further notes.", "r²SCAN": 0.06}, {"member": "Mg_Ga–v_Ga", "note": "Its own record has further notes. HSE06's, DD-r²SCAN's, HISS's and r²SCAN's rest on an extended curve."}, {"member": "Al_Ga–v_Ga", "note": "Its own record has further notes. HSE06's is 0.3 to 0.4, by where the extension begins. DD-r²SCAN's and HISS's rest on an extended curve. In HSE06 the range of the electron's barrier includes an extension from a point at which two orbitals seem to mix, which tends to be too high. In r²SCAN the carrier moves to other atoms on the way to the conduction band, and the curves follow it."}, {"member": "Si_Ga–v_Ga", "r²SCAN": 0.08}, {"member": "P_N–v_Ga", "note": "Its own record has further notes.", "DD-r²SCAN": 0.0, "HISS": 0.0, "r²SCAN": 0.04}, {"member": "S_N–v_Ga", "r²SCAN": 0.07}, {"member": "Sc_Ga–v_Ga", "note": "Its own record has further notes. HSE06's is 0.3 to 0.5, by where the extension begins. DD-r²SCAN's and HISS's rest on an extended curve. In HSE06 the range of the electron's barrier includes an extension from a point at which two orbitals seem to mix, which tends to be too high. In r²SCAN the carrier moves to other atoms on the way to the conduction band, and the curves follow it."}, {"member": "Mn_Ga–v_Ga", "note": "Its own record has further notes. HSE06's, DD-r²SCAN's and HISS's rest on an extended curve.", "r²SCAN": 0.01}, {"member": "Fe_Ga–v_Ga", "note": "Its own record has further notes. HSE06's, DD-r²SCAN's and HISS's rest on an extended curve. In HSE06, DD-r²SCAN, HISS and r²SCAN Fe_Ga–v_Ga(-2) changes its electronic state on the way to the conduction band, probably as its remaining hole hops to the carrier's atom.", "r²SCAN": 0.09}, {"member": "Zn_Ga–v_Ga", "note": "Its own record has further notes. HSE06's, DD-r²SCAN's, HISS's and r²SCAN's rest on an extended curve."}, {"member": "Ge_Ga–v_Ga", "r²SCAN": 0.07}, {"member": "As_N–v_Ga", "note": "Its own record has further notes.", "DD-r²SCAN": 0.08, "r²SCAN": 0.01}, {"member": "Cd_Ga–v_Ga", "note": "Its own record has further notes. HSE06's is 0.4 to 0.8, by where the extension begins. DD-r²SCAN's and HISS's rest on an extended curve. In HSE06 the range of the electron's barrier includes an extension from a point at which two orbitals seem to mix, which tends to be too high. In r²SCAN the carrier moves to other atoms on the way to the conduction band, and the curves follow it."}, {"member": "In_Ga–v_Ga", "note": "Its own record has further notes. HSE06's, DD-r²SCAN's and HISS's rest on an extended curve. In r²SCAN the carrier moves to other atoms on the way to the conduction band, and the curves follow it."}, {"member": "Sn_Ga–v_Ga", "note": "Its own record has further notes.", "r²SCAN": 0.07}]}, {"quantity": "the classical barrier to capturing a hole, in eV, where the level is in the gap and the curves give one under 2.5", "methods_and_checks": ["DFT, in supercells of 120 to 224 sites, with the screened hybrid HSE06, r²SCAN with 1/ε∞ of exact exchange (DD-r²SCAN), the middle-range hybrid HISS and plain r²SCAN. Each has its own band edges and its own curves, along the line between the two charges' minima. A small v is a vacancy. These missed their lab check: half of 16 in HSE06 were 0.12 to 2.3 eV where the measured activation energy is under 0.09, so a high one doesn't show that the real capture is slow."], "members": [{"member": "v_Ga", "note": "Its own record has further notes. HSE06's, DD-r²SCAN's, HISS's and r²SCAN's rest on an extended curve."}, {"member": "v_Ga–v_N", "note": "Its own record has further notes. HSE06's, DD-r²SCAN's, HISS's and r²SCAN's rest on an extended curve."}, {"member": "v_Ga–H_i", "note": "HSE06's, DD-r²SCAN's, HISS's and r²SCAN's rest on an extended curve."}, {"member": "Be_Ga–v_Ga", "note": "Its own record has further notes. HSE06's is 1.1 to 1.7, by where the extension begins. DD-r²SCAN's, HISS's and r²SCAN's rest on an extended curve."}, {"member": "B_Ga–v_Ga", "note": "HSE06's, DD-r²SCAN's, HISS's and r²SCAN's rest on an extended curve."}, {"member": "O_N–v_Ga", "note": "HSE06's, DD-r²SCAN's and HISS's rest on an extended curve."}, {"member": "v_Ga–F_i", "note": "Its own record has further notes. HSE06's is 0.8 to 1.6, by where the extension begins. DD-r²SCAN's, HISS's and r²SCAN's rest on an extended curve. In HSE06 the range of the hole's barrier includes an extension from a point at which two orbitals seem to mix, which tends to be too high."}, {"member": "Mg_Ga–v_Ga", "note": "Its own record has further notes. HISS's and r²SCAN's rest on an extended curve. In HSE06 the carrier moves to other atoms on the way to the valence band, and the curves follow it."}, {"member": "Al_Ga–v_Ga", "note": "Its own record has further notes. HSE06's, DD-r²SCAN's, HISS's and r²SCAN's rest on an extended curve."}, {"member": "Si_Ga–v_Ga", "note": "HSE06's, DD-r²SCAN's, HISS's and r²SCAN's rest on an extended curve."}, {"member": "P_N–v_Ga", "note": "Its own record has further notes. HSE06's is not found, as the level stops moving."}, {"member": "S_N–v_Ga", "note": "HSE06's, DD-r²SCAN's, HISS's and r²SCAN's rest on an extended curve."}, {"member": "Sc_Ga–v_Ga", "note": "Its own record has further notes. HSE06's, DD-r²SCAN's, HISS's and r²SCAN's rest on an extended curve."}, {"member": "Mn_Ga–v_Ga", "note": "Its own record has further notes. HSE06's, DD-r²SCAN's and HISS's rest on an extended curve."}, {"member": "Fe_Ga–v_Ga", "note": "Its own record has further notes. HSE06's, DD-r²SCAN's, HISS's and r²SCAN's rest on an extended curve."}, {"member": "Zn_Ga–v_Ga", "note": "Its own record has further notes. HISS's and r²SCAN's rest on an extended curve. In HSE06 the carrier moves to other atoms on the way to the valence band, and the curves follow it."}, {"member": "Ge_Ga–v_Ga", "note": "HSE06's, DD-r²SCAN's, HISS's and r²SCAN's rest on an extended curve."}, {"member": "As_N–v_Ga", "note": "Its own record has further notes. HSE06's is over 2.5."}, {"member": "Cd_Ga–v_Ga", "note": "Its own record has further notes. HSE06's is 1.1 to 1.7, by where the extension begins. DD-r²SCAN's, HISS's and r²SCAN's rest on an extended curve."}, {"member": "In_Ga–v_Ga", "note": "Its own record has further notes. HSE06's, DD-r²SCAN's, HISS's and r²SCAN's rest on an extended curve."}, {"member": "Sn_Ga–v_Ga", "note": "Its own record has further notes. HSE06's is 0.8 to 1.6, by where the extension begins. DD-r²SCAN's, HISS's and r²SCAN's rest on an extended curve. In HSE06 the range of the hole's barrier includes an extension from a point at which two orbitals seem to mix, which tends to be too high."}]}]}